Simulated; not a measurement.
{"formula": "PdSe2O5", "space_group": "C2/c", "property": "dielectric response", "method": {"name": "r²SCAN perturbation theory for the field, and r²SCAN+rVV10 finite displacements for the vibrations, at 0 K", "program": "dft", "known_error": "In our tests against measurements, in r²SCAN, electronic permittivities under 5, in transition metals' compounds, were typically 10% off (4 crystals), and static ones under 20 were 4% off (85, mostly measured at room temperature)."}, "notes": ["In our tests on crystals that have gaps under 1.5 eV and no Pb or Bi, the electronic permittivity was up to 40% off.", "The indices and the reflectance, at normal incidence, hold well below the gap and above the vibrations, and the polarisability is by Clausius and Mossotti's relation. A single permittivity is a mean over directions, and the single index and the reflectance follow from the mean electronic permittivity. The principal indices are listed lowest first, and the birefringence is their spread.", "Tensors have x along a and y in the plane of a and b, and a Born tensor is that of the atom at its site's listed position, with a row for each direction of the field. An element's sites are numbered in the structure's order.", "The listed frequencies are harmonic, at Γ and transverse, with each degenerate set given once. Stability away from Γ wasn't calculated.", "The remaining notes are on the crystal's structure and ground state.", "In our tests on compounds of Rh, Ir, Pd, Pt or Au with oxygen or a halogen, the gap in r²SCAN+rVV10 was typically 30 to 50% narrower than HSE06's, which may itself be too wide."], "caution": "Some of these results are doubtful; see the notes after them.", "values": {"static_permittivity": 6.96, "electronic_permittivity": 4.38, "ionic_permittivity": 2.58, "refractive_index": 2.09, "principal_refractive_indices": [2.022, 2.084, 2.168], "birefringence": 0.146, "reflectance_below_the_gap": 0.125, "electronic_polarisability_Å3_per_formula_unit": 14.5, "static_permittivity_tensor": [[6.87, 0, 0.14], [0, 5.68, 0], [0.14, 0, 8.32]], "electronic_permittivity_tensor": [[4.1, 0, -0.08], [0, 4.35, 0], [-0.08, 0, 4.69]], "born_charges_e": [{"site": "Pd", "mean": 1.51, "tensor": [[1.4, -0.54, 0.15], [-0.17, 2.37, 0.4], [0.21, 1.07, 0.76]]}, {"site": "Se", "mean": 3.05, "tensor": [[2.8, -0.97, -0.18], [-0.69, 2.25, -0.07], [-0.35, -0.38, 4.11]]}, {"site": "O1", "mean": -1.57, "tensor": [[-2.57, 0, -0.54], [0, -0.99, 0], [-0.51, 0, -1.16]]}, {"site": "O2", "mean": -1.46, "tensor": [[-0.74, 0.37, 0.35], [-0.35, -1.54, -0.49], [-0.27, -1.1, -2.1]]}, {"site": "O3", "mean": -1.56, "tensor": [[-1.47, -0.25, 0.03], [-0.6, -1.4, 0.04], [0.76, 1.11, -1.81]]}], "infrared_active_frequencies_cm-1": [80, 94, 109, 118, 159, 193, 198, 215, 244, 288, 311, 339, 346, 350, 428, 447, 469, 523, 525, 555, 707, 737, 804, 807], "permittivity_that_each_adds": [0.34, 0.0, 0.33, 0.0, 0.0, 0.01, 0.1, 0.03, 0.09, 0.01, 0.0, 0.2, 0.21, 0.17, 0.04, 0.0, 0.0, 0.14, 0.09, 0.17, 0.49, 0.0, 0.03, 0.11], "other_optical_frequencies_cm-1": [99, 101, 112, 148, 150, 197, 198, 262, 306, 352, 355, 386, 433, 446, 450, 525, 568, 731, 785, 811, 827], "highest_polar_longitudinal_frequency_cm-1": 841}, "structure": {"cell": {"a": 12.172, "b": 5.598, "c": 7.065, "beta": 107.59}, "sites": [["Pd", "4a", 0, 0, 0], ["Se", "8f", 0.1397, 0.4115, 0.3208], ["O", "4e", 0, 0.5509, 0.25], ["O", "8f", 0.1296, 0.2299, 0.1266], ["O", "8f", 0.1292, 0.2314, 0.5076]], "relaxed_in": "r²SCAN+rVV10", "starting_structure": "a measured one from the Crystallography Open Database"}, "ground_state": {"method": "r²SCAN+rVV10", "program": "dft", "energy_above_hull_meV_per_atom": 0, "magnetic_order": "none"}, "notes_on_the_results": {"notes": ["The least direct gap is only 1.24 eV in r²SCAN, whose gaps are usually too narrow, so the electronic permittivity and the figures that follow from it may be too large. In our tests r²SCAN's ε∞ was 7% above measurement in GaAs, but 29% in Cu₂O, whose band edge has d states.", "Of the 2.58 that the ions add to the mean permittivity, 0.49 comes from the vibration at 707 cm⁻¹ (kinetic energy 84% O and 16% Se), 0.34 from that at 80 cm⁻¹ (64% Pd, 23% O and 13% Se) and 0.33 from that at 109 cm⁻¹ (66% Se, 21% Pd and 13% O). The polar vibrations' mean frequency, weighted by what each adds and taken over inverse squares, is 165 cm⁻¹.", "The lowest optical vibration's kinetic energy is 64% Pd, 23% O and 13% Se, and the highest one's 86% O and 14% Se.", "The structure's symmetry forbids piezoelectricity."]}, "run_times": {"this_property": ["r²SCAN+rVV10 finite-difference Γ-point phonons with their ground state (16 atoms, 120 k-points): 3.3 min on 16 vCPUs (AMD EPYC).", "r²SCAN DFPT permittivity and Born charges with their ground state (16 atoms, 120 k-points, further k-points of its own for the field's response): 45 s on 16 vCPUs (AMD EPYC).", "Together these used 65 vCPU-minutes."]}}